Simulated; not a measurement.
{"formula": "Sr3MnHf2O9", "space_group": "P-3m1", "property": "magnetic ordering temperature, exchange couplings and magnons", "method": {"name": "r²SCAN+U (U = 1.7 eV on Mn) fit to collinear orders' energies, with a classical Monte Carlo", "program": "The DFT code and UppASD 6.0.2", "known_error": "On oxides and fluorides with a U it was mostly too low, and came within a quarter of the measured ordering temperature for 7 of 9 in our first test but only 1 of 11 in a second, where it gave 0.1 to 2 times the measured one, and it was far too high for a ferromagnetic iodide."}, "notes": ["These values belong to the calculated collinear order, which may well not be the real one, and another order would have others.", "The couplings are from the energies of collinear orders, with the relaxed crystal held. 6 runs were made, in cells of up to 30 atoms. The k-meshes have 24 to 36 points.", "They are fitted to E = −Σ J e·e over pairs of unit vectors, so a positive J favours parallel spins. There are 3 couplings, out to 9.0 Å, which take in those of longer bonds. They have as many terms as there are energies, so nothing tests the fit.", "The model leaves out anisotropy, which can hold a collinear order against a small gain.", "The Curie–Weiss temperature is much rougher than an ordering temperature, and can have the wrong sign where couplings compete.", "A coupling's neighbours are the number of such pairs that an atom of its first site has, on average.", "With the same couplings, quantum spins S would have mean-field and Curie–Weiss temperatures (S + 1)/S times as large as these classical ones.", "With a U the couplings and magnons may still be too strong. Classical spins order too low, which can hide that in the temperature.", "The values leave out spin–orbit coupling.", "The remaining notes are on the crystal's structure and ground state.", "In our tests on oxides, the gap in r²SCAN with a U missed measured ones by 0.5 eV on average, and was about as often too wide as too narrow.", "r²SCAN+U can choose the wrong magnetic order, or give one to a crystal that really has none."], "caution": "Some of these results are doubtful; see the notes after them.", "structure": {"cell": {"a": 5.658, "c": 6.942}, "sites": [["Sr", "1a", 0, 0, 0], ["Sr", "2d", "1/3", "2/3", 0.3374], ["Mn", "1b", 0, 0, 0.5], ["Hf", "2d", "1/3", "2/3", 0.8236], ["O", "3e", 0.5, 0, 0], ["O", "6i", 0.1594, 0.8406, 0.6571]], "relaxed_in": "r²SCAN+U (U = 1.7 eV on Mn)", "starting_structure": "a calculated one from the Alexandria database"}, "values": {"neel_temperature_K": null, "mean_field_temperature_K": null, "curie_weiss_temperature_K": -42, "model_keeps_the_order": false, "magnon_bandwidth_meV": null, "mean_spins_with_what_they_induce_μB": {"Mn": 3.0}, "chief_couplings": [{"pair": "Mn–Mn", "distance_Å": 5.66, "neighbours": 6, "spins": "67% opposed", "J_meV": -1.7}, {"pair": "Mn–Mn", "distance_Å": 6.94, "neighbours": 2, "spins": "parallel", "J_meV": 0.01}, {"pair": "Mn–Mn", "distance_Å": 8.96, "neighbours": 12, "spins": "67% opposed", "J_meV": -0.07}]}, "ground_state": {"method": "r²SCAN+U", "program": "dft", "energy_above_hull_meV_per_atom": 18, "magnetic_order": "antiferromagnetic"}, "notes_on_the_results": {"notes": ["All of one atom's couplings add up to: Mn +3.69 meV. In such a sum each counts as positive where it favours this order. In the model, parallel spins lie 7.3 meV per spin above this order, with the structure held.", "Cooled in UppASD, the model ends in a spiral or canted state, 0.92 meV per spin below this order. That gain is 33.2% of the cooled state's energy. In that state the Mn–Mn pairs at 5.66 Å that are parallel in this order have a mean cosine of −0.50, and the Mn–Mn pairs at 5.66 Å that are opposed in this order have a mean cosine of −0.50.", "In a classical Monte Carlo (UppASD) the cooled state orders at 9.8 K, against 21 K in mean field. Since that state isn't the collinear order that was calculated, neither of its temperatures is given as a value."]}, "run_times": {"this_property": ["r²SCAN+U single point, 4 runs (30 atoms, spin-polarised): from 8 s to 16 s (both of those: 24 k-points) on 16 vCPUs (AMD EPYC), summing to 50 s.", "r²SCAN+U single point, 2 runs (30 atoms, 36 k-points, spin-polarised): 27 to 33 s each on 4 vCPUs (AMD EPYC).", "UppASD, classical Heisenberg Monte Carlo temperature scan with the model's ground state (2 spins and 20 couplings per cell, supercells of some thousands of spins): 26 s on 16 vCPUs (AMD EPYC).", "Together these used 24 vCPU-minutes."]}}